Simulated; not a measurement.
{"formula": "NbSe3", "space_group": "P2_1/m", "property": "relaxed structure and ground state", "method": {"name": "AM05", "program": "VASP 6.6.1", "in_general": "The crystal is relaxed with density functional theory in VASP, a plane-wave PAW code, using AM05, a GGA functional, with spin. DFT starts from a learned potential's guess (PET-MAD or PET-OMat) where that lies near the starting structure, and from the starting structure too where the guess goes far. A few collinear magnetic orders are tried wherever a moment survives, and the relaxation keeps the starting symmetry unless such an order lowers it. All this is at 0 K, for perfectly ordered crystals, without zero-point energy, spin–orbit coupling, a Hubbard U or long-range dispersion forces. VASP gives the energies, forces and stresses, and our own optimiser moves the atoms and the cell, with the stress corrected for the finite cutoff."}, "values": {"volume_Å3_per_atom": 22.62, "density_g_per_cm3": 6.05, "formation_energy_eV_per_atom": -0.714, "band_gap_eV": 0.0, "magnetic_order": "none"}, "structure": {"cell": {"a": 10.662, "b": 3.452, "c": 15.871, "beta": 111.66}, "sites": [["Nb", "2e", 0.0318, 0.25, 0.3851], ["Nb", "2e", 0.3421, 0.25, 0.0347], ["Nb", "2e", 0.3746, 0.25, 0.7131], ["Se", "2e", 0.1198, 0.25, 0.5697], ["Se", "2e", 0.4247, 0.25, 0.2175], ["Se", "2e", 0.4582, 0.25, 0.9071], ["Se", "2e", 0.5994, 0.25, 0.4033], ["Se", "2e", 0.767, 0.25, 0.5759], ["Se", "2e", 0.7838, 0.25, 0.2498], ["Se", "2e", 0.82, 0.25, 0.0804], ["Se", "2e", 0.8174, 0.25, 0.9286], ["Se", "2e", 0.9448, 0.25, 0.7327]], "relaxed_in": "AM05", "starting_structure": "a measured one from the Crystallography Open Database", "before_relaxation": {"space_group": "P2_1/m", "cell": {"a": 10.009, "b": 3.48, "c": 15.497, "beta": 108.04}, "sites": [["Nb", "2e", 0.0347, 0.25, 0.3815], ["Nb", "2e", 0.3329, 0.25, 0.0387], ["Nb", "2e", 0.3897, 0.25, 0.7059], ["Se", "2e", 0.1244, 0.25, 0.5665], ["Se", "2e", 0.4029, 0.25, 0.2241], ["Se", "2e", 0.4613, 0.25, 0.9054], ["Se", "2e", 0.5775, 0.25, 0.4131], ["Se", "2e", 0.7533, 0.25, 0.5877], ["Se", "2e", 0.7785, 0.25, 0.2512], ["Se", "2e", 0.8312, 0.25, 0.0755], ["Se", "2e", 0.842, 0.25, 0.9246], ["Se", "2e", 0.9355, 0.25, 0.739]]}}, "measured": ["Measured at 145 K: a = 10.009 Å, b = 3.480 Å, c = 15.497 Å and β = 108.04° (Hodeau et al., Journal of Physics C Solid State Physics, 1978; COD 1009037). The relaxed volume is 5.8% larger. In the measured cell, the relaxed fractional coordinates put every atom within 0.31 Å of its measured place."], "notes_on_the_results": {"notes": ["Relaxed NbSe₃: space group P2_1/m, 24 atoms in the primitive cell, 22.62 Å³ per atom, 6.05 g/cm³", "Neighbours: Nb1 and Nb2 have 8 Se at 2.62 to 2.73 Å. Nb3 has 8 Se at 2.62 to 2.87 Å. Se1 and Se3 have 4 Nb at 2.63 to 2.87 Å. Se2 and Se6 have 3 Nb at 2.63 to 2.72 Å and 1 Se at 2.85 Å. Se4 and Se5 have 2 Nb at 2.62 to 2.64 Å and 2 Se at 2.51 to 2.85 Å. Se7 has 2 Se at 2.40 and 2.85 Å and 2 Nb at 2.64 Å. Se8 and Se9 have 1 Se at 2.40 to 2.51 Å and 2 Nb at 2.62 to 2.64 Å. The shortest Nb–Nb distance is 3.45 Å.", "The strongest bonds, judged by their lengths, form layers, and the shortest contact between those is Se–Se at 3.83 Å.", "DFT ends in this structure both from the starting structure and from a learned potential's guess.", "Formation energy: −0.714 eV per atom, from bcc Nb (space group Im-3m) and trigonal Se (space group P3_121).", "Magnetism: no moments. No lower state came from starting with parallel spins.", "Band gap (AM05): none, so it is a metal. The density of states at the Fermi level, averaged over about 0.1 eV, is 0.18 per eV per atom."]}, "run_times": {"this_calculation": ["The learned potential PET-MAD, first guess at the structure, which DFT may not use (24 atoms): 16 s on 4 vCPUs (AMD EPYC).", "VASP, AM05 single point, 4 runs (24 atoms, light settings): from 92 s (48 k-points) to 4.6 min (48 k-points, spin-polarised) on 32 vCPUs, summing to 10 min.", "The learned potential PET-OMat, finite-difference Hessian to precondition DFT's relaxation, 4 runs (24 atoms): 11 to 14 s each on 4 vCPUs (AMD EPYC), summing to 52 s.", "VASP, AM05 relaxation, 4 runs (24 atoms): from 6.1 min (18 k-points, 8 steps) to 17 min (36 k-points, 8 steps) on 32 vCPUs, summing to 38 min.", "VASP, AM05 single point with band energies (24 atoms, 84 k-points, bands at 98 k-points): 9.5 min on 32 vCPUs (AMD EPYC).", "Together these used 31 vCPU-hours."]}}